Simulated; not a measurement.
{"formula": "RbNaSnF6", "space_group": "Pbcn", "property": "Mössbauer parameters", "of": {"nucleus": "119Sn"}, "method": {"name": "r²SCAN", "program": "dft", "known_error": "In our tests its isomer shifts missed 27 measured ones by 0.12 mm/s on average, and its splittings were typically a quarter off, and too large for tin(II)."}, "notes": ["The parameters are for atoms at rest. Velocities are for the γ ray of 23.87 keV. The splitting has the sign of eQVzz, for the excited level's tabulated quadrupole moment Q of −132 mb (Stone, IAEA, INDC(NDS)-0833, 2021).", "The isomer shift is against CaSnO₃ or SnO₂, from the density at the nucleus by a straight line that is fitted to the measured shifts of 27 sites. How well it ranks similar crystals hasn't been tested.", "Spin–orbit coupling is left out, which can move the gradients at and beside Sn. In our tests it moved some heavy elements' by next to nothing, and Bi's in Bi₂Se₃ by over half.", "The remaining notes are on the crystal's structure and ground state.", "The gap of a halide in r²SCAN is typically 25 to 35% too narrow, by our tests."], "structure": {"cell": {"a": 8.118, "b": 13.113, "c": 10.872}, "sites": [["Rb", "4c", 0, 0.069, 0.25], ["Rb", "4c", 0, 0.6297, 0.25], ["Na", "8d", 0.2455, 0.358, 0.0755], ["Sn", "8d", 0.2508, 0.3632, 0.4276], ["F", "8d", 0.0195, 0.3837, 0.4751], ["F", "8d", 0.0177, 0.1621, 0.8821], ["F", "8d", 0.1852, 0.0002, 0.4833], ["F", "8d", 0.2073, 0.2204, 0.3782], ["F", "8d", 0.2088, 0.424, 0.2639], ["F", "8d", 0.2122, 0.1868, 0.0982]], "relaxed_in": "r²SCAN", "starting_structure": "a measured one from the Crystallography Open Database"}, "values": {"sites": {"Sn": {"isomer_shift_mm_per_s": -0.27, "quadrupole_splitting_mm_per_s": -0.24, "Vzz_1e21_V_per_m2": 2.86, "asymmetry": 0.33, "Vzz_axis": "at 64° to its shortest bond (to F)"}}}, "ground_state": {"method": "r²SCAN", "program": "dft", "energy_above_hull_meV_per_atom": 1, "magnetic_order": "none"}, "notes_on_the_results": {"notes": ["By Löwdin's projections, Sn's valence shell holds 0.71 s and 1.23 p electrons, of which the p orbital along the axis of Vzz holds 0.40 electrons, and the two across it 0.41 each on average. These counts move charge from anions to cations, so they compare only between sites with like neighbours, and to about 0.03 electron. In our tests an imbalance of under 0.2 electron followed the gradient poorly. In a few test crystals an s electron was worth about +3.6 mm/s of shift, and a p electron −0.4."]}, "run_times": {"this_property": ["r²SCAN single point with electric field gradients (72 atoms, 54 k-points): 49 s on 16 vCPUs (Intel Xeon).", "r²SCAN single point (72 atoms, 54 k-points): 1.8 min on 16 vCPUs (Intel Xeon).", "Together these used 42 vCPU-minutes."]}}